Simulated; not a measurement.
{"formula": "Sr5Sb2O2", "space_group": "Ima2", "property": "orbital make-up of the electronic states", "method": {"name": "r²SCAN+rVV10, with Löwdin's projections of the states", "program": "our DFT code", "known_error": "In our tests on 61 crystals, our DFT code and VASP agreed within 0.05 eV on a centre and 1 point on a share nine times in ten, but another choice of orbitals often changes a share by 10 to 60% of itself, and typically moves a centre by 0.1 eV, or by 0.3 for an early metal's d and 0.7 for a metal's p."}, "notes": ["Our DFT code projects the states on free atoms' orbitals, made orthogonal by Löwdin's method, and our own script averages over energy, so counts and shares are approximate.", "A shell's centre is the mean energy of the middle 80% of its filled states, over all its element's atoms, and its marks are the means around their 10% and 90% points. Its count includes its share of the bonds, so a formally empty shell has one too.", "What a shell has below the lowest energy that is counted, as in the 2s bands of N, O and F, is left out, so its count can be short.", "Energies are from the valence-band top, and states are counted down to −12 eV, or −17 for Sb 5s. A shell may have gaps between its marks, so its centre is a mean and needn't be a level. Weight in a distant band can pull a mark far out, and the centre too.", "The shares of the highest filled and the lowest empty state are means over any states that are degenerate with them. Those within 0.3 eV can differ, since a flatter band nearby can outweigh that state.", "The rest of the states lies in shells that aren't named, such as most elements' outer s, or in no orbital, as between the atoms. Most metals' empty p shells aren't projected on, so their neighbours' counts and shares take in part of that weight.", "The empty d shell of Sr is projected on for the shares, and not for the counts.", "The d shell of Sr is wide enough to take in part of the neighbours' states, so its weight in the filled states can be too high.", "These states are calculated without spin–orbit coupling, which would split Sb 5p.", "The remaining notes are on the crystal's structure and ground state.", "The gap in r²SCAN+rVV10 is typically 20 to 30% too narrow, by our tests.", "With spin–orbit coupling a gap in r²SCAN+rVV10 is usually too narrow, so it needn't be nearer the real one than the gap without."], "values": {"filled_shells": {"Sb 5s": {"electrons_per_atom": 1.8, "centre_eV": -7.92, "lower_mark_eV": -8.1, "upper_mark_eV": -7.8}, "Sb 5p": {"electrons_per_atom": 5.0, "centre_eV": -1.03, "lower_mark_eV": -1.8, "upper_mark_eV": -0.4}, "O 2p": {"electrons_per_atom": 5.4, "centre_eV": -2.66, "lower_mark_eV": -3.2, "upper_mark_eV": -2.0}}, "shares_within_0.3_eV_of_the_valence_band_top_percent": {"Sb 5p": 80, "Sr 4d": 13, "O 2p": 3, "the rest": 4}, "shares_within_0.3_eV_of_the_conduction_band_bottom_percent": {"Sr 4d": 74, "Sb 5p": 4, "Sb 5s": 2, "O 2p": 1, "the rest": 19}, "shares_of_the_highest_filled_state_percent": {"Sb 5p": 88, "Sr 4d": 6, "O 2p": 3, "the rest": 3}, "shares_of_the_lowest_empty_state_percent": {"Sr 4d": 91, "O 2p": 1, "the rest": 7}}, "structure": {"cell": {"a": 21.014, "b": 7.111, "c": 7.031}, "sites": [["Sr", "4b", 0.25, 0.1308, 0], ["Sr", "8c", 0.0033, 0.2488, 0.1218], ["Sr", "8c", 0.142, 0.526, 0.8827], ["Sb", "8c", 0.1112, 0.5038, 0.3676], ["O", "4a", 0, 0, 0.3727], ["O", "4b", 0.25, 0.0749, 0.3373]], "relaxed_in": "r²SCAN+rVV10", "starting_structure": "a calculated one from the Alexandria database"}, "ground_state": {"method": "r²SCAN+rVV10", "program": "our DFT code", "energy_above_hull_meV_per_atom": 69, "magnetic_order": "none"}, "run_times": {"this_property": ["Our DFT code, r²SCAN+rVV10 single point with density of states, 2 runs (18 atoms, 4×4×4 k-mesh, 9×9×9 k-mesh for the density of states): 2.5 to 2.7 min each on 16 vCPUs (AMD EPYC).", "Of these, the runs added for the analysis of the shells (methods run: r²SCAN+rVV10) used 43 vCPU-minutes.", "Of these, the runs added for the analysis of the band edges (methods run: r²SCAN+rVV10) used 41 vCPU-minutes.", "A calculation may also rest on runs that weren't added for it."]}}